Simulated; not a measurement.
{"formula": "Bi2InGaO6", "space_group": "P2_1/c", "property": "Bader charges", "method": {"name": "r²SCAN, with Bader's analysis of the density", "program": "our DFT code", "known_error": "In our tests on over 100 crystals, our DFT code's and VASP's mean charges of an element differed by 0.01 e in the median, and by about 0.3 e at most, in perchlorates, where our DFT code's match a calculation with all the electrons."}, "notes": ["A Bader charge is not an oxidation state: in a salt it's usually smaller, and in an alloy it also counts how the atoms share the space.", "Our own script averages the atoms' charges, and gives any maximum of the density on a bond between two like atoms of a non-metal or metalloid to those atoms.", "The values leave out spin–orbit coupling.", "The remaining notes are on the crystal's structure and ground state.", "With spin–orbit coupling a gap in r²SCAN is usually too narrow, so it needn't be nearer the real one than the gap without."], "values": {"mean_charges_e": {"Bi": 1.94, "In": 1.94, "Ga": 2.0, "O": -1.3}, "mean_basin_volumes_Å3": {"Bi": 16.9, "In": 11.3, "Ga": 7.1, "O": 12.5}}, "structure": {"cell": {"a": 5.47, "b": 5.849, "c": 9.618, "beta": 124.33}, "sites": [["Bi", "4e", 0.2329, 0.0464, 0.7425], ["In", "2a", 0, 0, 0], ["Ga", "2d", 0.5, 0, 0.5], ["O", "4e", 0.147, 0.1778, 0.4576], ["O", "4e", 0.2651, 0.7084, 0.4424], ["O", "4e", 0.3716, 0.0378, 0.2612]], "relaxed_in": "r²SCAN", "starting_structure": "a calculated one from the Alexandria database"}, "ground_state": {"method": "r²SCAN", "program": "our DFT code", "energy_above_hull_meV_per_atom": 68, "magnetic_order": "none"}, "notes_on_the_results": {"notes": ["The remaining notes are on the crystal's structure and ground state.", "Without spin–orbit coupling, a wide gap in r²SCAN of an oxide of Bi is typically within about 10% of the measured edge of absorption."]}, "run_times": {"this_property": ["Our DFT code, r²SCAN single point with Bader charges (20 atoms, 150 k-points): 11 s on 16 vCPUs (AMD EPYC)."]}}